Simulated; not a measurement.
{"formula": "CoIn2", "space_group": "P-1", "property": "surface energy and work function", "of": {"face": "(1 1 -1)", "termination": "In, with Co at 0.42 Å beneath it as cut"}, "method": {"name": "r²SCAN on a slab", "program": "dft", "known_error": "In our r²SCAN tests on four faces of Fe and Ni, work functions were 0.25 to 1.0 eV too low, and Fe's mean surface energy matched measurement; other magnets' are untested."}, "notes": ["The slab was started in the crystal's magnetic order, and no other was tried at the face.", "The surface stress is rough: in our test on one face of a metal, it went from 0.8 to 1.9 N/m with the mesh and the thickness.", "The moments are sizes, for each element's outermost atoms, however deep those lie. Each is within a sphere whose radius is about 0.4 of its atom's shortest bond, so a change in that bond at the face changes the value by that alone.", "The slab is bare and stoichiometric. A learned potential (PET-OMat) chose its cut and starting positions, from which r²SCAN relaxed it. A reconstruction may have been missed, and no other thickness was tried.", "The remaining notes are on the crystal's structure and ground state.", "r²SCAN puts the magnetic metals Cr, Fe and Co too low in energy beside many of their compounds, so one that has been made can seem unstable, most of all where that element is among its competing phases.", "r²SCAN can give a metal moments that are too large, or that the real one lacks, and can choose the wrong order."], "caution": "The crystal's structure or ground state is in some doubt; see the notes after the results.", "structure": {"cell": {"a": 5.32, "b": 9.301, "c": 9.382, "alpha": 104.52, "beta": 90.07, "gamma": 97.79}, "sites": [["Co", "2i", 0.0161, 0.494, 0.2493], ["Co", "2i", 0.1107, 0.0051, 0.3909], ["Co", "2i", 0.3891, 0.9943, 0.109], ["Co", "2i", 0.48, 0.504, 0.2507], ["In", "2i", 0.1303, 0.0767, 0.8908], ["In", "2i", 0.1866, 0.2565, 0.6076], ["In", "2i", 0.1952, 0.2417, 0.2706], ["In", "2i", 0.2306, 0.4195, 0.976], ["In", "2i", 0.2687, 0.5802, 0.5237], ["In", "2i", 0.302, 0.7569, 0.2297], ["In", "2i", 0.3165, 0.7435, 0.8919], ["In", "2i", 0.3699, 0.9257, 0.6104]], "relaxed_in": "r²SCAN", "starting_structure": "a measured one from the Crystallography Open Database", "slab": {"atoms": 72, "thickness_A": 12.4, "surface_cell": {"a": 10.78, "b": 11.32, "gamma": 62.3}}}, "values": {"surface_energy_J_per_m2": 0.77, "work_function_eV": 4.18, "tensile_surface_stress_averaged_over_directions_N_per_m": 1.5, "outer_atoms_move_out_from_slab_middle_A": {"In": 0.07}, "moment_within_spheres_of_topmost_atoms_μB": {"Co": 1.59}, "their_moment_within_spheres_in_the_crystal_μB": {"Co": 1.41}}, "ground_state": {"method": "r²SCAN", "program": "dft", "energy_above_hull_meV_per_atom": 54, "magnetic_order": "ferrimagnetic", "kind_of_order_is_decided_in_this_method": false}, "notes_on_the_results": {"notes": ["The cut breaks 33.3 In–In (3.01 to 3.52 Å), 14.8 Co–In (2.69 to 2.81 Å) and 3.7 Co–Co (2.87 to 3.02 Å) bonds per nm², for the two new faces together.", "Another cut of this face gives 0.76 J/m².", "The remaining notes are on the crystal's structure and ground state.", "The crystal's relaxation began in space group Fddd with 12 atoms in the primitive cell, and didn't keep that symmetry.", "The magnetic order is undecided, since the lowest states are too close to rank with confidence."]}, "run_times": {"this_property": ["The learned potential PET-OMat, first guess at the structure, which DFT may not use (24 atoms): 7 s on 4 vCPUs (AMD EPYC).", "The learned potential PET-OMat, screening and relaxations of candidate slabs, 3 runs (at most 96 atoms): from 1.8 min (1 face) to 6.2 min (15 faces) on 16 vCPUs (AMD EPYC), summing to 11 min.", "r²SCAN relaxation in a fixed cell, 4 runs (spin-polarised, cell with vacuum): from 99 min (48 atoms, 28 k-points, 6 steps) to 11 h (72 atoms, 16 k-points, 11 steps) on 16 vCPUs (AMD EPYC), summing to 22 h.", "r²SCAN relaxation in a fixed cell (48 atoms, 28 k-points, spin-polarised, cell with vacuum, 7 steps): 4.6 h on 32 vCPUs (Intel Xeon).", "r²SCAN single point, 7 runs (spin-polarised): from 13 min (24 atoms, 480 k-points) to 43 min (48 atoms, 66 k-points, cell with vacuum) on 32 vCPUs (AMD EPYC), summing to 3.0 h.", "r²SCAN relaxation in a fixed cell, with its SCF unconverged (48 atoms, 28 k-points, spin-polarised, cell with vacuum): 25 min on 16 vCPUs (AMD EPYC).", "r²SCAN single point, with its SCF unconverged, 2 runs (48 atoms, 66 k-points, spin-polarised, cell with vacuum): 68 min to 2.0 h each on 32 vCPUs (AMD EPYC).", "r²SCAN single point, out of memory (48 atoms, 66 k-points, spin-polarised, cell with vacuum): 4 s on 32 vCPUs (AMD EPYC).", "Together these used 697 vCPU-hours.", "These runs were for 5 cuts of its faces together."]}}